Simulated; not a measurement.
{"formula": "ZnScGaO4", "space_group": "R3m", "property": "orbital make-up of the electronic states", "method": {"name": "r²SCAN, with Löwdin's projections of the states", "program": "our DFT code", "known_error": "In our tests on 61 crystals, our DFT code and VASP agreed within 0.05 eV on a centre and 1 point on a share nine times in ten, but another choice of orbitals often changes a share by 10 to 60% of itself, and typically moves a centre by 0.1 eV, or by 0.3 for an early metal's d and 0.7 for a metal's p."}, "notes": ["Our DFT code projects the states on free atoms' orbitals, made orthogonal by Löwdin's method, and our own script averages over energy, so counts and shares are approximate.", "A shell's centre is the mean energy of the middle 80% of its filled states, over all its element's atoms, and its marks are the means around their 10% and 90% points. Its count includes its share of the bonds, so a formally empty shell has one too.", "What a shell has below the lowest energy that is counted, as in the 2s bands of N, O and F, is left out, so its count can be short.", "In our tests against measurement (in arXiv:1505.05245 and arXiv:2007.11150), r²SCAN put the d states of Zn and Cd 1.6 to 3.2 eV too high.", "Energies are from the valence-band top, and states are counted down to −12 eV, or −17 for Zn 3d and Ga 4s. A shell may have gaps between its marks, so its centre is a mean and needn't be a level. Weight in a distant band can pull a mark far out, and the centre too.", "The shares of the highest filled and the lowest empty state are means over any states that are degenerate with them. Those within 0.3 eV can differ, since a flatter band nearby can outweigh that state.", "The d shell of Sc is wide enough to take in part of the neighbours' states, so its weight in the filled states can be too high.", "The remaining notes are on the crystal's structure and ground state.", "The gap in r²SCAN is typically 20 to 30% too narrow, by our tests."], "caution": "Some of these results are doubtful; see the notes after them.", "structure": {"cell": {"a": 3.271, "c": 25.517}, "sites": [["Zn", "3a", 0, 0, 0], ["Sc", "3a", 0, 0, 0.2169], ["Ga", "3a", 0, 0, 0.4347], ["O", "3a", 0, 0, 0.102], ["O", "3a", 0, 0, 0.3575], ["O", "3a", 0, 0, 0.5113], ["O", "3a", 0, 0, 0.9234]], "relaxed_in": "r²SCAN", "starting_structure": "a calculated one, made by putting other elements into a structure from the Materials Project or the Crystallography Open Database and relaxing it with the learned potential PET-OMat"}, "values": {"filled_shells": {"Zn 3d": {"electrons_per_atom": 9.9, "centre_eV": -4.11, "lower_mark_eV": -5.1, "upper_mark_eV": -1.7}, "Sc 3d": {"electrons_per_atom": 1.1, "centre_eV": -2.72, "lower_mark_eV": -4.6, "upper_mark_eV": -1.3}, "Ga 4s": {"electrons_per_atom": 0.5, "centre_eV": -6.3, "lower_mark_eV": -7.2, "upper_mark_eV": -4.1}, "Ga 4p": {"electrons_per_atom": 0.7, "centre_eV": -4.21, "lower_mark_eV": -6.1, "upper_mark_eV": -2.1}, "O 2p": {"electrons_per_atom": 5.1, "centre_eV": -2.58, "lower_mark_eV": -5.3, "upper_mark_eV": -0.7}}, "shares_within_0.3_eV_of_the_valence_band_top_percent": {"O 2p": 77, "Zn 3d": 21, "the rest": 2}, "shares_within_0.3_eV_of_the_conduction_band_bottom_percent": {"Ga 4s": 30, "O 2p": 11, "Ga 4p": 2, "Sc 3d": 1, "the rest": 55}, "shares_of_the_highest_filled_state_percent": {"O 2p": 75, "Zn 3d": 23, "the rest": 1}, "shares_of_the_lowest_empty_state_percent": {"Ga 4s": 32, "O 2p": 8, "Sc 3d": 1, "Ga 4p": 1, "the rest": 59}}, "ground_state": {"method": "r²SCAN", "program": "our DFT code", "energy_above_hull_meV_per_atom": 36, "magnetic_order": "none"}, "notes_on_the_results": {"notes": ["The rest of the states lies in shells that aren't named, such as most elements' outer s, or in no orbital, as between the atoms. At the conduction-band bottom it is so large that the named shells are a poor description. Most metals' empty p shells aren't projected on, so their neighbours' counts and shares take in part of that weight."]}, "run_times": {"this_property": ["Our DFT code, r²SCAN single point with density of states (7 atoms, 9×9×9 k-mesh, 20×20×20 k-mesh for the density of states): 23 s on 16 vCPUs (AMD EPYC)."]}}